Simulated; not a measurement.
{"formula": "Ag2SbBS4", "space_group": "Pmn2_1", "property": "spontaneous polarisation and its reversal", "method": {"name": "r²SCAN, by the Berry phase along a path from a relaxed non-polar structure, at 0 K", "program": "The DFT code, with our own scripts for that structure, the path, the branch and the barrier", "known_error": "No measurement tests this route's polarisation, but those of 22 ferroelectric phases were typically 28% from the measured ones in our tests."}, "notes": ["The polarisation by this route is the change from the reference, a non-polar structure halfway to the reversed crystal, on the one branch that the Berry phase follows over 7 points of a path from there to the crystal, which are interpolated and not relaxed. It is the charge that this route carries, and one that moves other atoms, or turns whole molecules, can give another size or the opposite sign.", "The reference was relaxed with its symmetry held, and is given with its own axes, origin and order of sites.", "The reference is the top of the path. Another route could be easier.", "The ideal field comes from the path's steepest slope of the energy against the polarisation, with the whole crystal turning over at once. Real crystals switch at far lower fields, by moving the walls between domains, if they don't break down first.", "The search went on to far references, which take a large shear, or a shift of over 1.2 Å for some atom or 0.56 Å as a root mean square.", "References were sought only in the crystal's primitive cell. An antipolar order that needs a larger cell wasn't tried, and could lie far lower, even below the crystal.", "The values leave out spin–orbit coupling.", "The remaining notes are on the crystal's structure and ground state.", "r²SCAN puts Cu's and Ag's filled d levels too high, so such a compound's gap is typically 0.6 to 1.1 eV too narrow, and can close."], "caution": "Some of these results are doubtful; see the notes after them.", "values": {"spontaneous_polarisation_μC_per_cm2": null, "switching_barrier_upper_bound_meV_per_atom": 106, "polar_well_depth_upper_bound_meV_per_atom": 106, "ideal_switching_field_upper_bound_MV_per_cm": 28.6, "polarisation_by_this_route_μC_per_cm2": 58.4, "its_components_along_the_axes_μC_per_cm2": {"c": 58.4}, "quanta_between_branches_μC_per_cm2": {"c": 29.4}, "shifts_along_the_polarisation_Å": {"Ag": 0.73, "Sb": 0.53, "B": 0.67, "S1": 0.01, "S2": -0.35, "S3": 0.17}, "reference_band_gap_eV": 0.71, "reference_energy_above_the_crystal_meV_per_atom": 106, "reference_structure": {"space_group": "Pmmn", "origin_choice": 2, "cell": {"a": 6.411, "b": 8.559, "c": 6.504}, "sites": [["Ag", "4e", 0.25, 0.5117, 0.139], ["Sb", "2a", 0.25, 0.25, 0.6509], ["B", "2b", 0.25, 0.75, 0.6369], ["S", "2a", 0.25, 0.25, 0.2966], ["S", "2b", 0.25, 0.75, 0.3547], ["S", "4e", 0.25, 0.5623, 0.7662]]}}, "structure": {"cell": {"a": 8.461, "b": 6.434, "c": 6.02}, "sites": [["Ag", "4b", 0.2524, 0.1869, 0], ["Sb", "2a", 0, 0.2893, 0.4675], ["B", "2a", 0, 0.6552, 0.9903], ["S", "2a", 0, 0.371, 0.8803], ["S", "2a", 0, 0.6499, 0.3214], ["S", "4b", 0.1871, 0.8003, 0.9076]], "relaxed_in": "r²SCAN", "starting_structure": "a calculated one from the Alexandria database"}, "ground_state": {"method": "r²SCAN", "program": "dft", "energy_above_hull_meV_per_atom": 58, "magnetic_order": "none"}, "notes_on_the_results": {"notes": ["The polarisation is given as this route's and not as the crystal's, since the route breaks covalent bonds of B and S, and so doesn't show that a field could reverse the crystal.", "The shifts of the crystal's sites run from the reference to the crystal, and are measured from the mean of the S atoms. The largest shift in any direction is 0.80 Å, of Ag.", "The path has a gap at every point that was calculated.", "A far one, in space group Pmna, lies 339 meV per atom above the crystal. It gives no polarisation, since it has no gap, or one under 0.15 eV, in r²SCAN (whose gaps are usually too narrow).", "A far one, in space group I4/mmm, lies 407 meV per atom above the crystal. It gives no polarisation, since it has no gap, or one under 0.15 eV, in r²SCAN (whose gaps are usually too narrow)."]}, "run_times": {"this_property": ["r²SCAN relaxation, 3 runs (16 atoms, 36 k-points): from 34 s (10 steps) to 37 s (11 steps) on 4 vCPUs (Intel Xeon), summing to 1.8 min.", "r²SCAN relaxation, 6 runs (16 atoms): from 10 s (96 k-points, 2 steps) to 28 s (294 k-points, 6 steps) on 16 vCPUs, summing to 91 s.", "r²SCAN single point with band energies (16 atoms, 72 k-points, bands at 102 k-points): 13 s on 16 vCPUs (AMD EPYC).", "r²SCAN single point with band energies, 2 runs (16 atoms, 72 k-points): 16 s (bands at 17 k-points) and 17 s (bands at 22 k-points) on 4 vCPUs (Intel Xeon).", "r²SCAN single point with Berry-phase polarisation, 7 runs (16 atoms, 120 k-points): 29 to 34 s each on 4 vCPUs (Intel Xeon), summing to 3.8 min.", "The learned potential PET-OMat, screening of polarisation-switching paths (16 atoms, 2 paths): 11 s on 4 vCPUs (Intel Xeon).", "r²SCAN single point (16 atoms, 120 k-points): 18 s on 4 vCPUs (AMD EPYC).", "r²SCAN single point (16 atoms, 256 k-points): 13 s on 16 vCPUs (AMD EPYC).", "Together these used 58 vCPU-minutes."]}}